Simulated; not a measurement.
{"formula": "In4Te3Se", "space_group": "Pmn2_1", "property": "effective masses", "method": {"name": "r²SCAN+rVV10 without spin–orbit coupling or phonons, as the bare bands' conductivity masses, averaged over each edge's carriers at 300 K", "program": "The DFT code and BoltzTraP2 26.3.1"}, "notes": ["The layers lie in the ac plane.", "A carrier's mass is the harmonic mean over directions.", "The distance to the next band is the least at one k-point, among the states within 0.1 eV of the edge.", "Coordinates of k are in the reciprocal axes of the conventional cell."], "caution": "Some of these results are doubtful; see the notes after them.", "values": {"electron_mass_mₑ": 0.29, "electron_masses_by_direction_mₑ": {"along b": 0.2, "along a": 0.23, "along c": 1.0}, "electron_mass_within_layers_mₑ": 0.38, "electron_density_of_states_mass_mₑ": 0.56, "effective_density_of_conduction_states_at_300_K_per_cm3": 1e+19, "conduction_bottom_at": "near k = (0, 0.32, 0)", "distance_to_the_next_conduction_band_eV": 0.49, "hole_mass_mₑ": 0.39, "hole_masses_by_direction_mₑ": {"along a": 0.29, "along b": 0.32, "along c": 0.93}, "hole_mass_within_layers_mₑ": 0.44, "hole_density_of_states_mass_mₑ": 0.8, "effective_density_of_valence_states_at_300_K_per_cm3": 1.8e+19, "valence_top_at": "Γ", "distance_to_the_next_valence_band_eV": 0.0}, "structure": {"cell": {"a": 8.678, "b": 9.759, "c": 6.907}, "sites": [["In", "2a", 0, 0.1079, 0], ["In", "2a", 0, 0.8404, 0.4834], ["In", "4b", 0.1947, 0.3444, 0.4261], ["Te", "2a", 0, 0.8322, 0.8921], ["Te", "4b", 0.2295, 0.2966, 0.8866], ["Se", "2a", 0, 0.0951, 0.3802]], "relaxed_in": "r²SCAN+rVV10", "starting_structure": "a calculated one from the Alexandria database"}, "ground_state": {"method": "r²SCAN+rVV10", "program": "dft", "energy_above_hull_meV_per_atom": 150, "magnetic_order": "none"}, "notes_on_the_results": {"notes": ["The gap of these bands, 0.16 eV, is well under HSE06's with spin–orbit coupling, 0.45, so a light band's mass is probably too light.", "The remaining notes are on the crystal's structure and ground state.", "In r²SCAN+rVV10, a gap as narrow as this crystal's is often half the real one, or less."], "on_the_method": {"known_error": "These bands' gap is far from HSE06's, which our tests don't cover, and a light band's mass can then be off by a factor of two or more."}}, "run_times": {"this_property": ["r²SCAN+rVV10 single point with band energies, 6 runs (16 atoms, 54 k-points): from 21 s (bands at 26 k-points) to 85 s (bands at 320 k-points) on 16 vCPUs (AMD EPYC), summing to 6.1 min.", "r²SCAN+rVV10 single point with band energies (16 atoms, 54 k-points, bands at 1 k-point): 32 s on 4 vCPUs (AMD EPYC).", "BoltzTraP2, band interpolation and Boltzmann transport (16 atoms, 4 bands, 653 irreducible k-points): 10 s on 4 vCPUs (AMD EPYC).", "Together these used 1.7 vCPU-hours."]}}